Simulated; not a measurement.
{"formula": "BN", "space_group": "F-43m", "property": "the elastic constants, and the bulk, shear and Young's moduli", "method": {"name": "small strains, starting from the crystal as relaxed in r²SCAN+D4", "program": "our DFT code", "run_in": "r²SCAN+D4", "as_run": ["Our DFT code strained the relaxed crystal, in r²SCAN+D4."], "in_general": "The cell is strained slightly along each independent direction, its atoms are relaxed, and the elastic constants are read from the stresses, in the ground state's own method and magnetic order. The moduli are Hill's means for a dense polycrystal at 0 K. They say how a perfect crystal gives at first, and nothing of when it yields or breaks. Our DFT code, VASP or ABINIT gives the forces and stresses, and our own scripts fit the constants to them. Outside our DFT code they also relax the atoms, and they correct VASP's stress for its cutoff."}, "notes": ["Our DFT code strained the relaxed crystal, in r²SCAN+D4."], "values": {"bulk_modulus_in_GPa": 397, "shear_modulus_in_GPa": 408, "Young's_modulus_in_GPa": 912}, "structure": {"cell": {"a": 3.603}, "sites": [["B", "4a", 0, 0, 0], ["N", "4c", 0.25, 0.25, 0.25]], "relaxed_in": "r²SCAN+D4", "starting_structure": "a measured one from the Crystallography Open Database"}, "notes_on_the_results": {"notes": ["Elastic constants in GPa (atoms relaxed under strains of about 1%): C₁₁ = 832, C₁₂ = 180, C₄₄ = 474.", "A polycrystal, by Hill's mean: bulk modulus 397 GPa, shear modulus 408 GPa, Young's modulus 912 GPa, Poisson's ratio 0.12.", "A scan of these strained cells with the program dftd4 found no sharp step in D4."]}, "run_times": {"this_calculation": ["Our DFT code, r²SCAN+D4 relaxation in a fixed cell for the elastic constants, 3 runs (2 atoms, 11×11×11 k-mesh): from 1 s (1 step) to 10 s (3 steps) on 4 vCPUs, summing to 16 s.", "dftd4, D4 dispersion coefficients under strain (2 atoms): 1 s on 4 vCPUs (AMD EPYC).", "Together these used 68 vCPU-seconds."]}}